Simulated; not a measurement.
{"formula": "MgMoSn4", "space_group": "I4/mcm", "property": "electric field gradients and quadrupole couplings", "method": {"name": "r²SCAN", "program": "dft", "known_error": "In our tests on 74 crystals, 83 quadrupole couplings of various elements lay typically 10% from the measured ones, and within 25% four times in five, though small ones can be far off."}, "notes": ["The gradients are for atoms at rest. Vzz is the tensor's principal value of largest size. A coupling is the size of eQVzz/h, for the isotope's tabulated quadrupole moment Q (Stone, IAEA, INDC(NDS)-0833, 2021).", "Spin–orbit coupling is left out, which can move the gradients at and beside Sn. In our tests it moved some heavy elements' by next to nothing, and Bi's in Bi₂Se₃ by over half.", "The remaining notes are on the crystal's structure and ground state.", "r²SCAN puts grey tin, the reference for Sn, about 0.1 eV per atom too far below white tin, the metal (against the real difference in Mehl et al., arXiv:2010.07168). So a metal's formation energy can be about 0.1 eV too high for each Sn atom, as our fit to measured intermetallics also finds, with a wide scatter. That changes its energy above the hull only where elemental Sn is a competing phase."], "caution": "Some of these results are doubtful; see the notes after them.", "structure": {"cell": {"a": 7.003, "c": 11.197}, "sites": [["Mg", "4c", 0, 0, 0], ["Mo", "4a", 0, 0, 0.25], ["Sn", "16l", 0.1541, 0.6541, 0.145]], "relaxed_in": "r²SCAN", "starting_structure": "a calculated one from the Alexandria database"}, "values": {"sites": {"Mg": {"Vzz_1e21_V_per_m2": -2.81, "asymmetry": 0.0, "Vzz_axis": "along c (towards a neighbouring Mo)", "isotope": "25Mg", "quadrupole_coupling_size_MHz": 13.5, "highest_NQR_line_MHz": 4.06}, "Mo": {"Vzz_1e21_V_per_m2": 5.17, "asymmetry": 0.0, "isotope": "95Mo", "quadrupole_coupling_size_MHz": 2.75, "highest_NQR_line_MHz": 0.825}, "Sn": {"Vzz_1e21_V_per_m2": -20.4, "asymmetry": 0.67}}}, "ground_state": {"method": "r²SCAN", "program": "dft", "energy_above_hull_meV_per_atom": 77, "magnetic_order": "none"}, "notes_on_the_results": {"notes": ["At Mo and Sn, a coarser mesh of k-points may change the gradient by up to a quarter, or by 0.04 × 10²¹ V/m² where it is small."]}, "run_times": {"this_property": ["r²SCAN single point with electric field gradients (12 atoms, 9×9×9 k-mesh): 12 s on 16 vCPUs (AMD EPYC).", "r²SCAN single point with electric field gradients (12 atoms, 7×7×7 k-mesh): 15 s on 4 vCPUs (AMD EPYC).", "Together these used 4.2 vCPU-minutes."]}}